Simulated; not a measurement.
{"formula": "C7H2AgI3O2", "space_group": "P2_1/c", "property": "Bader charges", "method": {"name": "r²SCAN+rVV10, with Bader's analysis of the density", "program": "our DFT code", "known_error": "In our tests on over 100 crystals, our DFT code's and VASP's mean charges of an element differed by 0.01 e in the median, and by about 0.3 e at most, in perchlorates, where our DFT code's match a calculation with all the electrons."}, "notes": ["Sites are numbered by element in the order of the structure's list, and are given only where an element's atoms differ by 0.05 e or more.", "A Bader charge is not an oxidation state: in a salt it's usually smaller, and in an alloy it also counts how the atoms share the space.", "Our own script averages the atoms' charges, and gives any maximum of the density on a bond between two like atoms of a non-metal or metalloid to those atoms.", "The values leave out spin–orbit coupling.", "The remaining notes are on the crystal's structure and ground state.", "r²SCAN+rVV10 puts Cu's and Ag's filled d levels too high, so such a compound's gap is typically 1 to 2 eV too narrow, and can close."], "structure": {"cell": {"a": 12.939, "b": 5.714, "c": 16.325, "beta": 120.77}, "sites": [["Ag", "4e", 0.0194, 0.1984, 0.0559], ["H", "4e", 0.2816, 0.104, 0.6818], ["H", "4e", 0.411, 0.2076, 0.4736], ["C", "4e", 0.1385, 0.7409, 0.1646], ["C", "4e", 0.2131, 0.6345, 0.3386], ["C", "4e", 0.2132, 0.5985, 0.2537], ["C", "4e", 0.2823, 0.0124, 0.9162], ["C", "4e", 0.2847, 0.077, 0.7487], ["C", "4e", 0.3571, 0.1816, 0.9124], ["C", "4e", 0.358, 0.2113, 0.8285], ["O", "4e", 0.0752, 0.6261, 0.0887], ["O", "4e", 0.1463, 0.5408, 0.672], ["I", "4e", 0.1061, 0.6022, 0.8474], ["I", "4e", 0.2729, 0.0112, 0.0408], ["I", "4e", 0.464, 0.0189, 0.3227]], "relaxed_in": "r²SCAN+rVV10", "starting_structure": "a measured one from the Crystallography Open Database"}, "values": {"mean_charges_e": {"Ag": 0.61, "H": 0.09, "C": 0.17, "O": -1.23, "I": 0.17}, "charges_of_unlike_sites_e": {"C1": 1.74, "C2": -0.21, "C3": 0.01, "C4": -0.22, "C5": 0.04, "C6": 0.05, "C7": -0.24, "I1": 0.21, "I2": 0.17, "I3": 0.13}, "mean_basin_volumes_Å3": {"Ag": 20.1, "H": 6.6, "C": 10.0, "O": 14.7, "I": 42.0}}, "ground_state": {"method": "r²SCAN+rVV10", "program": "our DFT code", "energy_above_hull_meV_per_atom": 350, "magnetic_order": "none"}, "run_times": {"this_property": ["Our DFT code, r²SCAN+rVV10 single point with Bader charges (60 atoms, 40 k-points): 62 s on 16 vCPUs (AMD EPYC)."]}}